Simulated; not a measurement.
{"formula": "Ba5TeSe4", "space_group": "Immm", "property": "lattice thermal conductivity", "of": {"temperature_K": 600}, "method": {"name": "the phonons' Boltzmann equation with three-phonon, four-phonon and isotope scattering, and wave-like tunnelling between branches, on forces from r²SCAN+rVV10", "program": "The DFT code, phono3py 4.13 and FourPhonon 1.3, with our own scripts for the force constants", "known_error": "In our test of r²SCAN near 300 K on 44 crystals that are bonded in three dimensions, it lay typically 13% above single crystals' measured values and 50% above polycrystals', and one in ten was off by a factor of 2."}, "notes": ["Te and Se are ordered here on sites with like surroundings, over which a real sample may mix them at random. The conductivity is the ordered model's. Scattering by disorder is left out, so the disordered alloy's may be several times lower, above all where it mixes unlike masses.", "The conductivity is a mean over directions, for the perfect lattice as it is at 0 K, whether or not that survives to this temperature.", "The force constants were fitted to the forces in 128 randomly displaced supercells, with Born charges found by perturbation theory with r²SCAN.", "The strongest bonds set the cubic forces' share, which says little of a loosely held atom.", "The carriers' medians are weighted by the heat that each mode carries, and that of the free path needn't be the product of the other two. These medians follow whichever modes still carry the heat, so more scattering can raise them.", "Branches are counted from the lowest at each wavevector.", "The phonons' mesh has 990 wavevectors, and a listed mode's share of the heat is that of all its equivalent wavevectors together. The modes nearest Γ also stand for the longer waves that the mesh misses, so their shares, and those of the lowest frequencies, depend on the mesh. The four-phonon rates are sampled at random, so the lifetime and share of a mode that is scattered mostly that way can be far off.", "Tunnelling between branches is in the conductivity, and is left out of the shares of the heat and of the medians.", "An element's sites are numbered in the order in which the structure lists them.", "Wavevectors q are in the reciprocal axes of the conventional cell.", "The values leave out spin–orbit coupling.", "The remaining notes are on the crystal's structure and ground state.", "The gap in r²SCAN+rVV10 is typically 20 to 30% too narrow, by our tests.", "With spin–orbit coupling a gap in r²SCAN+rVV10 is usually too narrow, so it needn't be nearer the real one than the gap without."], "structure": {"cell": {"a": 4.723, "b": 6.708, "c": 23.667}, "sites": [["Ba", "2a", 0, 0, 0], ["Ba", "4i", 0, 0, 0.1987], ["Ba", "4i", 0, 0, 0.3934], ["Te", "2d", 0.5, 0, 0.5], ["Se", "4j", 0.5, 0, 0.1009], ["Se", "4j", 0.5, 0, 0.2971]], "relaxed_in": "r²SCAN+rVV10", "starting_structure": "a calculated one from the Alexandria database"}, "values": {"conductivity_W_per_m_K": 2.3, "conductivity_by_axis_W_per_m_K": {"a": 2.5, "b": 2.5, "c": 2.0}, "isotopically_pure_conductivity_W_per_m_K": 2.3, "conductivity_in_100_nm_grains_W_per_m_K": 1.8, "conductivity_by_axis_within_one_100_nm_grain_W_per_m_K": {"a": 1.9, "b": 1.9, "c": 1.5}, "frequency_below_which_heat_is_carried_in_100_nm_grains_cm-1": {"50%": 53, "90%": 89}, "percent_of_heat_by_the_lowest_three_branches_in_100_nm_grains": 46, "lattice_thermal_diffusivity_mm2_per_s": 2.1, "isochoric_heat_capacity_MJ_per_m3_K": 1.1, "heat_carriers": {"median_free_path_nm": 14, "median_speed_km_per_s": 1.7, "median_lifetime_ps": 8.2, "percent_of_heat_capacity_that_carries_half_the_heat": 3.6}, "frequency_below_which_heat_is_carried_cm-1": {"50%": 44, "90%": 86}, "percent_of_heat_by_frequency_cm-1": {"0 to 10": 7, "10 to 20": 14, "20 to 30": 13, "30 to 40": 11, "40 to 50": 12, "50 to 60": 13, "60 to 70": 10, "70 to 80": 7, "80 to 90": 7, "90 to 100": 3, "over 100": 4}, "percent_of_heat_by_branch": {"1": 29, "2": 16, "3": 12, "4": 7, "5": 4, "6": 4, "7 to 30": 28}, "modes_that_carry_the_most_heat": [{"branch": 1, "at": "q = (1/15, 1/11, 1/3)", "equivalent_wavevectors": 8, "frequency_cm-1": 14, "speed_km_per_s": 1.7, "lifetime_ps": 160, "percent_of_heat": 2.9}, {"branch": 1, "at": "q = (0, 1/11, 0)", "equivalent_wavevectors": 2, "frequency_cm-1": 8, "speed_km_per_s": 1.7, "lifetime_ps": 370, "percent_of_heat": 2.0}, {"branch": 2, "at": "q = (0, 1/11, 0)", "equivalent_wavevectors": 2, "frequency_cm-1": 8, "speed_km_per_s": 1.7, "lifetime_ps": 340, "percent_of_heat": 1.9}, {"branch": 2, "at": "q = (1/15, 0, 1/3)", "equivalent_wavevectors": 4, "frequency_cm-1": 11, "speed_km_per_s": 1.7, "lifetime_ps": 190, "percent_of_heat": 1.9}, {"branch": 1, "at": "q = (1/15, 0, 0)", "equivalent_wavevectors": 2, "frequency_cm-1": 8, "speed_km_per_s": 1.7, "lifetime_ps": 280, "percent_of_heat": 1.7}, {"branch": 1, "at": "q = (1/15, 0, 1/3)", "equivalent_wavevectors": 4, "frequency_cm-1": 11, "speed_km_per_s": 1.6, "lifetime_ps": 170, "percent_of_heat": 1.6}, {"branch": 1, "at": "q = (0, 0, 1/3)", "equivalent_wavevectors": 2, "frequency_cm-1": 8, "speed_km_per_s": 1.7, "lifetime_ps": 230, "percent_of_heat": 1.4}, {"branch": 1, "at": "q = (1/15, 2/11, 1/3)", "equivalent_wavevectors": 8, "frequency_cm-1": 19, "speed_km_per_s": 1.7, "lifetime_ps": 93, "percent_of_heat": 1.4}], "heat_capacity_weighted_anharmonic_linewidth_percent_of_frequency": 3.2, "that_linewidth_without_four_phonon_scattering_percent": 1.3, "cubic_forces_at_classical_thermal_displacements_percent_of_harmonic": 27, "four_phonon_percent_of_heat_carrying_phonons_scattering": 21, "tunnelling_percent_of_conductivity": 11}, "ground_state": {"method": "r²SCAN+rVV10", "program": "dft", "energy_above_hull_meV_per_atom": 14, "magnetic_order": "none"}, "notes_on_the_results": {"notes": ["The conductivity would be 35% higher without four-phonon scattering, and 1% lower in the relaxation-time approximation.", "Our own correction for the longest sound waves, which phono3py's mesh samples poorly, gives 7% of the conductivity.", "The grains' walls are taken to scatter every phonon. The conductivity in grains includes 0.25 W/(m K) of tunnelling, which was calculated again with the walls' scattering added to the modes' widths. The values by axis within one grain include tunnelling.", "Tunnelling isn't calculated again for the mean values without four-phonon scattering and with one isotope of each element, but is held at 0.25 W/(m K).", "By the fitted force constants, the lowest optical mode at Γ is 46 cm⁻¹, moving the atoms mostly along b, with 56% of its kinetic energy on Ba (30% on Ba2 and 26% on Ba1), 27% on Te and 17% on Se (16% on Se2); and the lowest mode of the waves that double the cell, at the zone-boundary point q = (0, 0, 1), is 24 cm⁻¹, moving the atoms mostly along b, with 58% of its kinetic energy on Ba (28% on Ba3 and 24% on Ba1), 23% on Te and 19% on Se (17% on Se1). Under 40 cm⁻¹ the fit can be off by tens of cm⁻¹, and can hide a weak instability. A mode can be low because its atoms are heavy, so these shares needn't show which atom is held most loosely.", "A separate calculation of its harmonic spectrum, by frozen waves, found no imaginary mode at its own wavevectors."]}, "run_times": {"this_property": ["Drawing of randomly displaced supercells: 1 s on 4 vCPUs (AMD EPYC).", "r²SCAN+rVV10 single point, 132 runs: from 6 s (30 atoms, 2×2×2 k-mesh) to 26 s (50 atoms, 2×2×2 k-mesh) on 16 vCPUs, summing to 33 min.", "r²SCAN DFPT permittivity and Born charges with their ground state (10 atoms, 40 k-points, further k-points of its own for the field's response): 45 s on 16 vCPUs (AMD EPYC).", "phono3py and FourPhonon, phonon Boltzmann transport with three-phonon scattering and randomly sampled four-phonon processes, after a fit of force constants to given forces (10 atoms, 990 three-phonon q-points): 4.1 min on 16 vCPUs (Intel Xeon).", "Together these used 10 vCPU-hours."]}}